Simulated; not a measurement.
{"formula": "Rb3NaTiO4", "space_group": "P2_1/c", "property": "relaxed structure and formation energy", "method": {"name": "r²SCAN", "program": "dft", "known_error": "On oxides and halides in our tests, it missed measured formation enthalpies by 0.07 eV per atom and volumes by 1% on average. Its competing phases and elements may have used any of our builds. Put on one zero, their energies agreed within 0.13 meV per atom in nine of ten, but about one magnetic run in fifty ended in another state."}, "notes": ["A learned potential took the relaxation's first steps, and DFT finished it. No distortion of lower symmetry was looked for, except any that an order of spins or orbitals brings, so the crystal may be unstable against one.", "The hull is built from a list of measured and predicted phases of these elements, in the same method. Most of those were relaxed by a learned potential and then loosely by DFT, which in a few left the potential's cell as it was.", "In our tests the cohesive energies of 22 transition metals missed by 0.4 eV per atom on average, and a compound carries its elements' errors in proportion.", "A label such as Rb1 counts that element's sites, in the structure's order.", "The formation energy is relative to bcc Rb, bcc Na, ω-Ti (lower in r²SCAN than its usual form) and O₂ molecules.", "Our list of phases has no other structure of this formula, so none was compared.", "In a wide-gap oxide of Ti, V, Nb, Ta, Mo or W, the gap in r²SCAN is typically 0 to 15% below the measured edge of absorption, by our tests."], "structure": {"cell": {"a": 10.734, "b": 6.391, "c": 10.872, "beta": 112.67}, "sites": [["Rb", "4e", 0.0359, 0.1552, 0.168], ["Rb", "4e", 0.3187, 0.6227, 0.8921], ["Rb", "4e", 0.4587, 0.1188, 0.8121], ["Na", "4e", 0.1273, 0.6114, 0.1079], ["Ti", "4e", 0.241, 0.137, 0.9846], ["O", "4e", 0.1117, 0.1596, 0.4601], ["O", "4e", 0.2088, 0.0232, 0.8212], ["O", "4e", 0.2326, 0.5732, 0.5968], ["O", "4e", 0.4098, 0.249, 0.546]], "relaxed_in": "r²SCAN", "before_relaxation": {"source": "a calculated one from the Materials Project", "space_group": "P2_1/c", "cell": {"a": 10.885, "b": 6.501, "c": 11.014, "beta": 112.64}, "sites": [["Rb", "4e", 0.0381, 0.1545, 0.1695], ["Rb", "4e", 0.3202, 0.6232, 0.8945], ["Rb", "4e", 0.4558, 0.1155, 0.811], ["Na", "4e", 0.1279, 0.6119, 0.1086], ["Ti", "4e", 0.2413, 0.1358, 0.9854], ["O", "4e", 0.113, 0.1617, 0.4618], ["O", "4e", 0.2082, 0.0211, 0.8226], ["O", "4e", 0.2342, 0.5721, 0.5983], ["O", "4e", 0.4091, 0.2495, 0.5457]]}}, "values": {"formation_energy_eV_per_atom": -2.257, "energy_above_hull_meV_per_atom": 0, "cohesive_energy_eV_per_atom": 4.41, "band_gap_eV": 4.0, "gap_is_direct": false, "least_direct_gap_eV": 4.02, "density_g_per_cm3": 3.78, "volume_Å3_per_atom": 19.12, "magnetic_order": "none", "dimensions_of_bonding": 3, "is_polar": false, "nearest_neighbours_Å": {"Ti–O": 1.82, "Na–O": 2.31, "Rb–O": 2.79}, "neighbours": {"Rb1": "8 O at 2.84 to 3.62 Å, 3 Na (1 at 3.20, 1 at 3.22 and 1 at 3.52 Å), 3 Ti (1 at 3.36, 1 at 3.50 and 1 at 3.55 Å) and 1 Rb at 3.55 Å", "Rb2": "6 O at 2.80 to 3.34 Å [1 more O at 4.00 Å]", "Rb3": "5 O at 2.79 to 3.08 Å", "Na": "4 O at 2.31 to 2.40 Å [NaO₄ tetrahedron, angles 96 to 121°]", "Ti": "4 O (1 at 1.82, 1 at 1.83 and 2 at 1.84 Å) [TiO₄ tetrahedron]", "O1": "1 Ti at 1.84 Å, 2 Na at 2.32 and 2.40 Å and 5 Rb (3 at 2.93 to 3.16 and 2 at 3.58 to 3.62 Å)", "O2": "1 Ti at 1.83 Å, 1 Na at 2.31 Å and 4 Rb at 2.79 to 2.91 Å", "O3": "1 Ti at 1.84 Å, 1 Na at 2.34 Å and 5 Rb at 2.91 to 3.34 Å", "O4": "1 Ti at 1.82 Å and 5 Rb at 2.84 to 2.91 Å"}, "shortest_distances_of_other_pairs_Å": {"Na–Na": 3.17, "Na–Ti": 3.71}, "lowest_mixture_of_other_formulas": [{"formula": "Rb4TiO4", "space_group": "P2_1/c", "share_of_atoms": 0.667, "formation_energy_eV_per_atom": -2.216, "structure_is_from": "the Materials Project"}, {"formula": "RbNa3TiO4", "space_group": "P-1", "share_of_atoms": 0.333, "formation_energy_eV_per_atom": -2.3, "structure_is_by_analogy": true}], "energy_above_that_mixture_meV_per_atom": -13}, "notes_on_the_results": {"notes": ["Through its 4 O, Na shares an edge with 1 Na, and corners with 4 Ti. Through its 4 O, Ti shares corners with 4 Na. That count leaves out Rb.", "The relaxed crystal is itself among the listed phases, one from the Materials Project, and the Materials Project or the COD lists a sample in its space group.", "No moments survive from a start with parallel spins.", "The band gap is indirect, from the zone-boundary point k = (0.5, 0, 0) to Γ. The least direct gap lies at Γ. Here k is in the reciprocal axes of the conventional cell."]}, "run_times": {"relaxation_and_ground_state": ["The learned potential PET-MAD, first guess at the structure, which DFT may not use (36 atoms): 14 s on 4 vCPUs (AMD EPYC).", "r²SCAN single point, 2 runs (36 atoms): 46 s (18 k-points, spin-polarised) and 59 s (60 k-points) on 4 vCPUs (Intel Xeon).", "r²SCAN relaxation (36 atoms, 18 k-points, 4 steps): 33 s on 4 vCPUs (Intel Xeon 6975P-C).", "r²SCAN single point with band energies, 2 runs (36 atoms, 18 k-points): 20 s (bands at 46 k-points) and 21 s (bands at 27 k-points) on 16 vCPUs (Intel Xeon).", "Together these used 21 vCPU-minutes."]}}